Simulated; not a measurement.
{"formula": "Ba8PdPt4", "space_group": "Cm", "property": "plasma frequency and Fermi velocity", "method": {"name": "r²SCAN", "program": "The DFT code and BoltzTraP2 26.3.1", "known_error": "In our tests on 28 metals, its plasma frequencies missed the measured ones by 13% in the median and were mostly too high, most of all in the magnets Fe and FeSn, at 1.7 and 2.6 times the measured."}, "notes": ["BoltzTraP2 interpolated the bands from 326 irreducible k-points. The sums over the Fermi surface are at 300 K, without spin–orbit coupling. The plasma frequency is Drude's, unscreened. All electrons are taken to have one mean free path λ, which isn't calculated. Correlations that make electrons heavier are left out."], "structure": {"cell": {"a": 18.303, "b": 4.811, "c": 12.634, "beta": 116.39}, "sites": [["Ba", "2a", 0, 0, 0], ["Ba", "2a", 0.0771, 0, 0.3541], ["Ba", "2a", 0.2033, 0, 0.7255], ["Ba", "2a", 0.3647, 0, 0.0942], ["Ba", "2a", 0.4827, 0, 0.5734], ["Ba", "2a", 0.6416, 0, 0.9376], ["Ba", "2a", 0.7489, 0, 0.3332], ["Ba", "2a", 0.854, 0, 0.6864], ["Pd", "2a", 0.664, 0, 0.528], ["Pt", "2a", 0.0457, 0, 0.7682], ["Pt", "2a", 0.2757, 0, 0.5143], ["Pt", "2a", 0.5575, 0, 0.1672], ["Pt", "2a", 0.8059, 0, 0.9128]], "relaxed_in": "r²SCAN", "starting_structure": "a calculated one from the Alexandria database"}, "values": {"plasma_frequency_eV": 1.84, "rms_fermi_velocity_1e5_m_per_s": 3.07, "resistivity_times_mean_free_path_1e-16_ohm_m2": 48.0, "lowest_plasma_frequency_eV": 1.52, "highest_plasma_frequency_eV": 2.32, "resistivity_times_mean_free_path_along_best_axis_1e-16_ohm_m2": 31.2, "resistivity_times_mean_free_path_along_worst_axis_1e-16_ohm_m2": 69.8}, "ground_state": {"method": "r²SCAN", "program": "dft", "energy_above_hull_meV_per_atom": 33, "magnetic_order": "none"}, "notes_on_the_results": {"notes": ["The plasma frequency is 2.32 eV along b, 1.58 at 10° from c and 1.52 at 10° from the normal to the bc plane, with a root mean square of 1.84. On their own k-mesh, these sums have 0.53 states per eV and atom at the Fermi level.", "The resistivity times λ is 31.2 × 10⁻¹⁶ Ω m² along b, 62.0 at 3° from c and 69.8 at 3° from the normal to the bc plane, with a harmonic mean of 48.0."]}, "run_times": {"this_property": ["r²SCAN single point with band energies, 5 runs (13 atoms, 108 k-points): from 35 s (bands at 56 k-points) to 69 s (bands at 320 k-points) on 16 vCPUs (AMD EPYC), summing to 4.4 min.", "BoltzTraP2, band interpolation and Boltzmann transport, 3 runs (13 atoms, 6 bands): from 2 s (56 irreducible k-points) to 3 s (326 irreducible k-points) on 4 vCPUs (Intel Xeon), summing to 7 s.", "Together these used 70 vCPU-minutes."]}}